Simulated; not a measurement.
{"formula": "ZnIn2Te4", "space_group": "I-4", "property": "barrier to an atom's migration", "of": {"atom": "Te", "mechanism": "interstitial", "path": "the easiest"}, "method": {"name": "r²SCAN+rVV10 in a supercell, on paths from nudged elastic bands in the learned potential PET-MAD", "program": "The DFT code, with UPET 0.3.1 and ASE 3.30 for the paths", "known_error": "For insulators' own interstitials we have compared only four barriers with measurements, and plain r²SCAN was 0.2 to 0.4 eV too low for F in three fluorites, and 0.06 for Ag in AgBr."}, "notes": ["The barrier is the least energy, above the lowest form of one isolated interstitial, at which the hops that were found join into an endless path. The energy to make the interstitial, its binding to other defects, and zero-point motion are left out.", "The supercell has 56 atoms and repeats every 12.3 Å, with the crystal's lattice held. The supercell is neutral, but its interstitial may pass charge to the crystal's bands, and a real one may be charged.", "The potential's own figures and the hops' lengths come from structures that the learned potential PET-MAD relaxed and DFT didn't. The potential was trained on r²SCAN.", "The limiting hop is that of DFT's path, and needn't be the one that sets the potential's own barrier.", "The search follows a limited number of forms and hops, and can miss a lower path.", "Fixed settings of the search for hops, unless a run says otherwise: BFGS relaxes the defect's forms to 0.015 eV/Å or for 150 steps, whichever comes first. Each hop is first relaxed halfway along, in up to 5 of the roomiest ways past the atoms in between. Only hops that may bear on a barrier, and a few more, get a band, by one of those ways. Another way gets one only if its middle lies below that band's top, so a lower way can be missed. A band starts with 5 to 9 images between its ends, and has springs of 1 eV/Å² and the improved tangent. FIRE moves it to 0.3 eV/Å or for 25 steps, and then, with its top image climbing and looser limits for the others, to 0.04 eV/Å or for 80 steps. A band that passes a resting place is split there. A top image that hasn't settled is then moved on its own, by BFGS. A hop is given up if its ends relax to other places, if over 0.12 eV/Å is left on its top image, or if an atom jumps over 2.2 Å between images. In a larger cell BFGS relaxes each form and saddle to 0.01 eV/Å or for 110 steps, with a saddle kept from moving along its unstable mode, or along its band if none is found. It counts as lost there if its fastest atom's distance to one of its 4 nearest neighbours changes by over 0.3 Å. Any band still running 120 minutes into the search is stopped, and so is any relaxation at 180 minutes.", "Fixed settings of the denser bands in PET-MAD: up to 12 hops that still have no saddle, and may decide the easiest path or the barrier that was asked for, get such bands from two starts, and keep the lower. Those have 7 to 35 images between their ends, whatever number the run has set, and springs of 5 eV/Å². FIRE moves them whole for up to 250 steps, and only then do their top images climb, by BFGS. They are given up 220 minutes into the search, and in this potential the search's other two limits on time are 180 minutes longer than usual.", "Fixed settings of DFT's correction of a hop: it takes up to 10 quasi-Newton steps, which start from the potential's force constants and move no atom over 0.2 Å. They end once the next is predicted to change the energy by under 0.02 eV, or 0.06 after the last that is allowed, and that change is added. A saddle whose first forces reach 0.15 eV/Å (rms) is also tested by a step off it, if any step is left.", "The values leave out spin–orbit coupling.", "The remaining notes are on the crystal's structure and ground state.", "The gap in r²SCAN+rVV10 is typically 20 to 30% too narrow, by our tests.", "With spin–orbit coupling a gap in r²SCAN+rVV10 is usually too narrow, so it needn't be nearer the real one than the gap without."], "caution": "Some of these results are doubtful; see the notes after them.", "structure": {"cell": {"a": 6.157, "c": 12.335}, "sites": [["Zn", "2a", 0, 0, 0], ["In", "2b", 0, 0, 0.5], ["In", "2c", 0, 0.5, 0.25], ["Te", "8g", 0.2134, 0.2648, 0.8676]], "relaxed_in": "r²SCAN+rVV10", "starting_structure": "a calculated one from the Materials Project"}, "values": {"barrier_eV": 0.48, "path_crosses_the_crystal": "in the ab plane", "hops_calculated_in_DFT": [{"between": "form A and form A", "length_Å": 0.82, "direction": "in the ab plane", "saddle_above_the_lowest_form_eV": 0.07}, {"between": "form C and form B", "length_Å": 1.14, "saddle_above_the_lowest_form_eV": 0.3}, {"between": "form D and form B", "length_Å": 1.15, "saddle_above_the_lowest_form_eV": 0.38}, {"between": "form A and form D", "atoms_move_by_Å": [1.23, 1.15], "saddle_above_the_lowest_form_eV": 0.44}, {"between": "form D and form D", "atoms_move_by_Å": [2.57, 1.71, 1.71], "saddle_above_the_lowest_form_eV": 0.48}, {"between": "form A and form C", "atoms_move_by_Å": [1.78, 1.14], "saddle_above_the_lowest_form_eV": 0.63}, {"between": "form D and form B", "atoms_move_by_Å": [2.29, 1.15], "saddle_above_the_lowest_form_eV": 0.67}, {"between": "form D and form C", "length_Å": 2.05, "saddle_above_the_lowest_form_eV": 0.67}, {"between": "form C and form B", "atoms_move_in_step": false, "atoms_move_by_Å": [2.82, 1.14], "saddle_above_the_lowest_form_eV": 0.68}, {"between": "form B and form B", "length_Å": 2.41, "saddle_above_the_lowest_form_eV": 0.68}, {"between": "form A and form C", "atoms_move_by_Å": [3.3, 1.72], "saddle_above_the_lowest_form_eV": 0.69}, {"between": "form B and form B", "length_Å": 3.39, "direction": "in the ab plane", "saddle_above_the_lowest_form_eV": 0.73}, {"between": "form D and form C", "atoms_move_by_Å": [3.1, 1.15, 1.14], "saddle_above_the_lowest_form_eV": 0.74}], "energy_above_the_lowest_form_eV": {"form A": 0.0, "form D": 0.25, "form C": 0.29, "form B": 0.3}, "neighbours_of_the_atom_that_moves_farthest": {"at_the_limiting_saddle": "3 In at 3.21 to 3.73 Å, 1 Zn at 3.70 Å, 2 Te at 2.88 to 2.94 Å and 2 more Te at 3.54 to 3.69 Å", "nearest_other_atom_there": "Te at 3.70 Å", "nearest_In_there_had_they_not_moved": "3.23 to 3.58 Å"}, "by_the_learned_potential_alone": {"barrier_without_size_correction_eV": 0.37, "energies_along_the_limiting_hop_without_size_correction_eV": [0.07, 0.12, 0.14, 0.15, 0.15, 0.23, 0.38, 0.21, 0.07], "limiting_hop_bows_by_Å": 0.5}}, "ground_state": {"method": "r²SCAN+rVV10", "program": "dft", "energy_above_hull_meV_per_atom": 0, "magnetic_order": "none"}, "notes_on_the_results": {"notes": ["As the potential relaxes it in this supercell, without DFT, the interstitial can rest in several forms. Form A is at (0.03, 0.56, 0.10), with 1 In at 2.69 Å, 2 Zn at 3.16 to 3.64 Å and 1 Te at 2.76 Å. Form B, which is 0.02 eV higher, is at (0.27, 0.02, 0.01), with 1 Zn at 2.49 Å, 3 In at 3.32 to 3.62 Å and 2 Te at 2.87 to 2.96 Å. Form C, which is 0.03 eV higher, is a pair of Te atoms 2.76 Å apart, in place of one on a site of Te. Form D, which is 0.05 eV higher, is a pair of Te atoms 2.81 Å apart, in place of one on a site of Te.", "The barrier isn't corrected for the strain between the defect and its periodic copies, which is often worth 0.1 eV. The potential's correction, from a cell of 280 atoms (23.1 Å), wasn't applied, since the potential misses r²SCAN+rVV10's energy for a form or saddle here by over 0.2 eV. With the larger cell's energies, the potential's own barrier would go from 0.37 to 0.30 eV. No elastic band was run there, and its forms and saddles were only relaxed again, so one of them may have turned into another.", "The interstitial and the saddle were both started with a spin, and ended with none.", "On the potential's interstitial and saddle, r²SCAN+rVV10 found forces of 0.09 eV/Å (rms). Relaxing them in r²SCAN+rVV10 moved atoms by up to 0.18 Å. That took 1 step for the interstitial and 1 step for the saddle.", "Of 40 candidate hops, the potential has a finished band for 29. The search dropped 8 of the 40 beforehand, for lying over about 5 eV halfway or for sliding to another resting place. With no correction for the cell's size, it has the limiting hop's top at 0.38 eV. The lowest hops that this calculation left to the potential are one from form A to form C, in which 2 atoms move together, by 2.33 and 1.72 Å, with its top at 0.51 eV; one from form A to form D, in which 3 atoms move, but not in step, by 2.76, 2.06 and 1.15 Å, at 0.51 eV; one from form A to form B, in which 2 atoms move together, by 2.09 and 2.06 Å, at 0.51 eV. Those with no finished band include one from form C to form B, in which 2 atoms move, by 3.54 and 1.14 Å, whose roughly relaxed middle lies at 0.52 eV.", "Joining hops into one network in all three directions takes 0.67 eV, by a calculation that rests partly on structures which only the potential relaxed.", "For such a defect a potential can be much farther from DFT than for a simple ion in a salt. To the potential this lattice is squeezed, with a mean pressure of 0.6 GPa, which can shift its own values.", "In the supercell the potential has 0.37 eV for the saddle that limits its own easiest path, and on the same structures, with no atom moved, a second potential, PET-OMat, has 0.34 eV."]}, "run_times": {"this_property": ["The learned potential PET-MAD, relaxations and nudged elastic bands for an interstitial's hops, then single points of the smaller cell in PET-OMat (57 atoms, at least 29 paths, minima and saddles relaxed again with 281 atoms): 2.1 h on 16 vCPUs (AMD EPYC).", "The learned potential PET-MAD, finite-difference Hessian to precondition DFT's steps, 17 runs (57 atoms): 35 to 51 s each on 4 vCPUs (AMD EPYC), summing to 12 min.", "r²SCAN+rVV10 single point, 34 runs (57 atoms, 1 k-point, spin-polarised): 23 to 35 s each on 16 vCPUs (AMD EPYC), summing to 15 min.", "Together these used 38 vCPU-hours."]}}